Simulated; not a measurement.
{"formula": "Y2VO5", "space_group": "C2/c", "property": "band gap and magnetic moments under pressure", "method": {"name": "r²SCAN+U (U = 1 eV on V), from cells of slightly less and more volume with the shape and atoms relaxed, at 0 K", "program": "dft", "known_error": "In our tests of r²SCAN on nine mostly stiff crystals without moments, the gap's dE/d ln V was on average 1.0 eV from the measured one and its dE/dP 7 meV per GPa, though a soft crystal's error per GPa can be many times that, and those tests say nothing of a magnet's slopes."}, "notes": ["The remaining notes are on the crystal's structure and ground state.", "A crystal with this formula and space group has been made, but this one began from another, predicted structure, and needn't have the same arrangement of atoms.", "r²SCAN+U can choose the wrong magnetic order, or give one to a crystal that really has none.", "A U can give moments to a compound with one d electron that really has none, as it does the metal SrVO₃, and VO₂, whose ions really pair."], "caution": "Some of these results are doubtful; see the notes after them.", "values": {"gap_slope_with_pressure_meV_per_GPa": -0.4, "gap_slope_with_log_volume_eV": 0.04, "least_direct_gap_slope_with_log_volume_eV": -0.46, "log_moment_slope_with_log_volume": 0.07, "hydrostatic_bulk_modulus_GPa": 93.2}, "structure": {"cell": {"a": 15.083, "b": 6.828, "c": 10.261, "beta": 121.76}, "sites": [["Y", "8f", 0.0326, 0.2396, 0.4558], ["Y", "8f", 0.1339, 0.1418, 0.8328], ["V", "8f", 0.1856, 0.4037, 0.3102], ["O", "8f", 0.0202, 0.1036, 0.903], ["O", "8f", 0.0781, 0.485, 0.6473], ["O", "8f", 0.1115, 0.191, 0.3084], ["O", "8f", 0.194, 0.1595, 0.6675], ["O", "8f", 0.2064, 0.4299, 0.9577]], "relaxed_in": "r²SCAN+U (U = 1 eV on V)", "starting_structure": "a calculated one from the Open Quantum Materials Database"}, "ground_state": {"method": "r²SCAN+U", "program": "dft", "energy_above_hull_meV_per_atom": 68, "band_gap_eV": 1.17, "magnetic_order": "ferromagnetic", "kind_of_order_is_decided_in_this_method": false}, "notes_on_the_results": {"notes": ["With 2% less and more volume (steps of 0.02 in ln V), and the shape and atoms relaxed, in the same magnetic order, the pressure changes by +1.98 and −1.75 GPa, which is a bulk modulus of 93.2 GPa. Each 1% of volume changes a by 0.14%, b by 0.46% and c by 0.39%, and the angles too.", "The r²SCAN+U gap changes by −5 meV when squeezed and by −3 meV when stretched, so dE/d ln V is 0.04 eV and dE/dP is −0.4 meV per GPa. The two sides differ, so that slope is rough.", "The least direct gap changes by +9 meV when squeezed and by −9 meV when stretched, so its dE/d ln V is −0.46 eV and its dE/dP is 4.9 meV per GPa.", "The integral of the spin density's size, which is 0.14 μB per atom, changes by −0.14% when squeezed and by +0.13% when stretched, so d ln m/d ln V is 0.07. The net moment doesn't change.", "A slope of under 1 eV in the volume is within the method's error, so even its sign is unsure.", "The remaining notes are on the crystal's structure and ground state.", "The magnetic order is undecided, since the lowest states are too close to rank with confidence.", "The gap depends on the order: in r²SCAN+U and on the same k-points, another state, with opposed spins and no net moment, has a gap that is 0.10 eV wider."]}, "run_times": {"this_property": ["r²SCAN+U relaxation in a fixed cell, 7 runs (32 atoms, 96 k-points, spin-polarised): from 41 s (1 step) to 2.1 min (7 steps) on 16 vCPUs (AMD EPYC), summing to 11 min.", "r²SCAN+U single point with band energies, 3 runs (32 atoms, 96 k-points, spin-polarised): from 40 s (bands at 52 k-points) to 44 s (bands at 53 k-points) on 16 vCPUs (AMD EPYC), summing to 2.1 min.", "Together these used 3.5 vCPU-hours."]}}